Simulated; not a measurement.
{"series": "Zn adatoms on metals' hcp (10-10) faces", "what_changes": "the substrate's metal", "about": "These values are gathered from the members' own records, and the series may have further members that aren't given here. A pair of members is compared in the methods that have both. The methods disagree on it if two put it in opposite orders, each by more than any stated margin, and it's otherwise too close to tell if one is within that margin. Signs are counted likewise. A percentage is null where the mean size is within the margin. Agreement between methods doesn't show that they're right.", "quantities": [{"quantity": "barrier for hopping, in the easiest direction, in eV", "methods_and_checks": ["Plane-wave PAW in the DFT code. Sites and paths were searched on a learned potential that was corrected to each member's first method, and were converged in every semilocal one, while any hybrid's values are single points. A barrier for hopping is the highest saddle on the lowest route that was found from the adatom's lowest site to a copy of it, less that site's energy. On flat faces, mostly of metals, r²SCAN+rVV10's barriers have a median error of 26% against 87 measurements, which misses our mark of 20%."], "members": [{"member": "Co(10-10)", "note": "Its own record lists a doubt.", "RPBE": 0.121, "r²SCAN+rVV10": 0.096}, {"member": "Ru(10-10)", "note": "Its own record lists a doubt.", "PBEsol": 0.287, "r²SCAN+rVV10": 0.312, "RPBE": 0.232}], "agreement": {"margin": 0.02, "r²SCAN+rVV10 against RPBE": {"on_each_member's_sign": {"agree": 2, "disagree": 0}, "on_each_pair's_order": {"agree": 1, "disagree": 0}, "mean_difference": 0.0275, "mean_absolute_difference_as_percent_of_the_mean_size": 29.7, "mean_absolute_difference_in_changes_between_members_as_percent_of_their_mean_size": 94.6}}}, {"quantity": "adsorption energy, in eV", "methods_and_checks": ["Plane-wave PAW in the DFT code. Sites and paths were searched on a learned potential that was corrected to each member's first method, and were converged in every semilocal one, while any hybrid's values are single points. An adsorption energy is from the clean slab and the free atom, and is negative where the atom binds. Against 26 measured adsorption energies of metal atoms, nearly all on metals, r²SCAN+rVV10's median error is 26% (0.53 eV; always guessing the measured median gives 15%), and it binds too strongly in 21. That misses our mark of 10%."], "members": [{"member": "Co(10-10)", "note": "Its own record lists a doubt.", "RPBE": -1.18, "r²SCAN+rVV10": -1.984}, {"member": "Ru(10-10)", "note": "Its own record lists a doubt.", "PBEsol": -2.301, "r²SCAN+rVV10": -2.413, "RPBE": -1.47}], "agreement": {"margin": 0.02, "all methods": {"on_each_member's_sign": {"agree": 2, "disagree": 0}, "on_each_pair's_order": {"agree": 1, "disagree": 0}}, "r²SCAN+rVV10 against RPBE": {"on_each_member's_sign": {"agree": 2, "disagree": 0}, "on_each_pair's_order": {"agree": 1, "disagree": 0}, "mean_difference": -0.873, "mean_absolute_difference_as_percent_of_the_mean_size": 65.9, "mean_absolute_difference_in_changes_between_members_as_percent_of_their_mean_size": 47.9}}}]}